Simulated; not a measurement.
{"formula": "HgCd2Se2S", "space_group": "Cmc2_1", "property": "point defect", "of": {"defect": "La on Hg's site"}, "method": {"name": "HSE06 supercell at one k-point, with the atoms held where r²SCAN+rVV10 left them after a search in PBEsol, and corrected for its size", "program": "VASP 6.6.1, with our DFT code for the band gap and the permittivities, and pydefect 0.10.1 for the correction", "known_error": "Twenty donors' levels were 0.13 eV from measured ones on average, but the eight deeper than 0.1 eV were 0.3 off and the worst 1.2."}, "notes": ["Charges from +1 to −1 were calculated, in a supercell of 48 atoms whose images lie 10.2 Å apart. There, at one mean-value k-point, away from Γ, VASP relaxed eleven defect structures with PBEsol, and then, with r²SCAN+rVV10, the best at each charge that the defect held. A relaxation stops, often at its first step in the second functional, once it is predicted to gain under 4 meV more in the first or 8 meV in the second, and that gain is counted. One that runs out of steps may have up to 50 meV left. The size correction (after Kumagai and Oba) uses a static permittivity of 11.9 to 12.7 by axis.", "Only the nearest neighbours are listed, so longer bonds may be left out.", "A shallow level's depth isn't the hybrid's own, since the model takes its mass and permittivity from the study in r²SCAN.", "The remaining notes are on the crystal's structure and ground state.", "Without spin–orbit coupling, a narrow gap in r²SCAN+rVV10 of a compound of Sb, Te, Hg or Tl can be too wide as well as too narrow."], "caution": "Some of these results are doubtful; see the notes after them.", "structure": {"cell": {"a": 12.792, "b": 7.381, "c": 6.971}, "sites": [["Hg", "4a", 0, 0.1589, 0], ["Cd", "8b", 0.162, 0.328, 0.4823], ["Se", "8b", 0.166, 0.3331, 0.8616], ["S", "4a", 0, 0.1644, 0.3664]], "relaxed_in": "r²SCAN+rVV10", "starting_structure": "a calculated one from the Alexandria database"}, "values": {"host_band_gap_eV": 1.2, "stable_charges": [1, 0], "transition_levels": [{"charges": "+1/0", "above_valence_band_eV": 1.2, "below_conduction_band_eV": 0.0, "kind": "shallow donor"}]}, "ground_state": {"method": "r²SCAN+rVV10", "program": "our DFT code", "energy_above_hull_meV_per_atom": 29, "magnetic_order": "none"}, "notes_on_the_results": {"notes": ["VASP then ran HSE06 on two of the defect's structures and on the perfect cell, with the atoms held. Those are the states that were stable in r²SCAN or might become so, with any other spin that lay lowest in PBEsol but that neither of the two could hold, and the hybrid hasn't tested any other charge. The valence-band top is the perfect cell's highest level, moved by r²SCAN's step from its k-point to the true top, and the gap of 1.2 eV is HSE06's by our DFT code. These values leave out spin–orbit coupling, which narrows the ground state's gap by 0.07 eV.", "As the Fermi level rises through the gap, the defect's charge goes from +1 to 0. (+1/0) is shallow: no deeper state of its electron was found, and a hydrogen-like model with a calculated band mass of 0.094 free-electron masses binds it by under 0.01 eV. No negative state was found to be stable in the gap.", "Counting from the valence-band top, the study from r²SCAN+rVV10's energies, in the same gap, has (+1/0) shallow, under 0.01 eV from the conduction-band bottom by a hydrogen-like model.", "At a charge of +1, it has 2 S at 2.76 Å and 2 Se at 2.89 Å, where Hg had 2 S at 2.56 Å and 2 Se at 2.66 Å.", "In HSE06 some of the charge is in a band at a charge of 0, so that state is left out.", "Where La has a partly filled d or f shell, its levels are less sure, since its structures and spins come from semilocal functionals, and a hybrid too can misplace such a shell. At a charge of −1 the extra electrons spread widely from each of the search's usual starting structures that settled in PBEsol, whose conduction band lies too low. So four distorted starting structures were relaxed again at a k-point where that band lies 0.87 eV higher. The lowest structure that kept those electrons localised was relaxed in r²SCAN+rVV10 at the usual k-point, and kept them there too.", "These further numbers aren't settled. A state at a charge of 0 isn't counted, since some of the charge is in a band. If it is counted, then by HSE06's own states, at +1 and 0, (+1/0) lies 0.91 eV inside the conduction band. The energy of so spread an electron depends on the cell. At its one k-point, the perfect crystal's lowest empty level lies 1.14 eV above the conduction-band bottom, and the electron gains up to 0.10 eV by exchange with itself."]}, "run_times": {"this_property": ["Our DFT code, r²SCAN single point, 2 runs (12 atoms): 11 s (36 k-points) and 65 s (120 k-points) on 4 vCPUs.", "Our DFT code, r²SCAN single point with band energies (12 atoms, 72 k-points, bands at 84 k-points): 24 s on 16 vCPUs (AMD EPYC).", "Our DFT code, r²SCAN single point with band energies, 2 runs (12 atoms, bands at 4 k-points): 29 s (64 k-points) and 42 s (72 k-points) on 4 vCPUs.", "Our DFT code, HSE06 single point (12 atoms, 60 k-points): 2.4 min on 16 vCPUs (AMD EPYC).", "Our DFT code, r²SCAN DFPT Γ-point phonons, permittivity and Born charges with their ground state (12 atoms, 120 k-points, further k-points of its own for the field's response): 3.2 min on 16 vCPUs (AMD EPYC).", "pydefect, finite-size charge corrections, 12 runs: 2 s each on 4 vCPUs, summing to 24 s.", "Its runs, timed or not, include those on the perfect crystal, and the semilocal search for the defect's structures."]}}